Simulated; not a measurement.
{"formula": "Na9GdSi4S12", "space_group": "C2", "property": "relaxed structure and formation energy", "method": {"name": "r²SCAN", "program": "dft", "known_error": "On compounds other than oxides and halides in our tests, it missed measured formation enthalpies by 0.06 eV per atom and volumes by 1.6% on average. Its competing phases and elements may have used any of our builds. Put on one zero, their energies agreed within 0.13 meV per atom in nine of ten, but about one magnetic run in fifty ended in another state."}, "notes": ["A learned potential took the relaxation's first steps, and DFT finished it. No distortion of lower symmetry was looked for, except any that an order of spins or orbitals brings, so the crystal may be unstable against one.", "The hull is built from a list of measured and predicted phases of these elements, in the same method. Most of those were relaxed by a learned potential and then loosely by DFT, which in a few left the potential's cell as it was.", "A label such as Na1 counts that element's sites, in the structure's order.", "Our list of phases has no other structure of this formula, so none was compared.", "The gap in r²SCAN is typically 20 to 30% too narrow, by our tests.", "r²SCAN can choose the wrong magnetic order, or give one to a crystal that really has none."], "caution": "Some of these results are doubtful; see the notes after them.", "structure": {"cell": {"a": 14.687, "b": 11.531, "c": 6.682, "beta": 98.63}, "sites": [["Na", "2a", 0, 0, 0], ["Na", "2a", 0, 0.3177, 0], ["Na", "2b", 0, 0.8426, 0.5], ["Na", "4c", 0.2453, 0.1676, 0.2391], ["Na", "4c", 0.2473, 0.9856, 0.7535], ["Na", "4c", 0.2484, 0.8415, 0.2533], ["Gd", "2b", 0, 0.4977, 0.5], ["Si", "4c", 0.0788, 0.6662, 0.0233], ["Si", "4c", 0.0796, 0.1615, 0.533], ["S", "4c", 0.1176, 0.3236, 0.3952], ["S", "4c", 0.1176, 0.5113, 0.8742], ["S", "4c", 0.1194, 0.6545, 0.3465], ["S", "4c", 0.1262, 0.817, 0.8945], ["S", "4c", 0.1267, 0.0149, 0.3864], ["S", "4c", 0.1268, 0.1644, 0.8472]], "relaxed_in": "r²SCAN", "before_relaxation": {"source": "a guess, made by putting other elements into another crystal's structure, and relaxing or resizing it with learned potentials", "space_group": "C2", "cell": {"a": 14.667, "b": 11.52, "c": 6.674, "beta": 98.47}, "sites": [["Na", "2a", 0, 0, 0], ["Na", "2a", 0, 0.3198, 0], ["Na", "2b", 0, 0.8407, 0.5], ["Na", "4c", 0.2446, 0.1673, 0.2366], ["Na", "4c", 0.2476, 0.9877, 0.7531], ["Na", "4c", 0.2489, 0.8391, 0.2557], ["Gd", "2b", 0, 0.4965, 0.5], ["Si", "4c", 0.079, 0.6667, 0.0229], ["Si", "4c", 0.0797, 0.1602, 0.5317], ["S", "4c", 0.1178, 0.322, 0.3921], ["S", "4c", 0.1178, 0.5117, 0.8743], ["S", "4c", 0.1198, 0.6549, 0.3455], ["S", "4c", 0.1261, 0.8173, 0.8937], ["S", "4c", 0.1265, 0.0133, 0.3858], ["S", "4c", 0.1267, 0.1645, 0.8457]]}}, "values": {"formation_energy_eV_per_atom": -1.342, "energy_above_hull_meV_per_atom": 0, "cohesive_energy_eV_per_atom": 3.95, "band_gap_eV": 2.34, "density_g_per_cm3": 2.56, "volume_Å3_per_atom": 21.52, "magnetic_order": "ferromagnetic", "kind_of_order_is_decided_in_this_method": false, "net_moment_μB_per_formula_unit": 7.0, "dimensions_of_bonding": 3, "is_polar": true, "nearest_neighbours_Å": {"Si–S": 2.1, "Na–S": 2.76, "Gd–S": 2.8}, "neighbours": {"Na1 and Na2": "6 S at 2.86 to 3.02 Å [NaS₆ octahedron, angles 85 to 104°]", "Na3": "6 S (2 at 2.90, 2 at 3.00 and 2 at 3.06 Å) [NaS₆ octahedron, angles 85 to 100°]", "Na4, Na5 and Na6": "6 S at 2.76 to 3.16 Å [NaS₆ octahedron, uneven bonds, angles 75 to 104°]", "Gd": "6 S (2 at 2.80 and 4 at 2.82 Å) [GdS₆ octahedron, angles 86 to 100°]", "Si1 and Si2": "3 S at 2.10 to 2.19 Å and 1 Si at 2.29 to 2.31 Å [SiS₃, with angles of 110 to 114°]", "S1, S2 and S3": "1 Si at 2.16 to 2.19 Å, 1 Gd at 2.80 to 2.82 Å and 4 Na at 2.84 to 3.16 Å", "S4, S5 and S6": "1 Si at 2.10 to 2.12 Å and 5 Na at 2.76 to 3.00 Å"}, "shortest_distances_of_other_pairs_Å": {"Na–Si": 3.33, "Na–Na": 3.66, "Na–Gd": 3.93}, "lowest_mixture_of_other_formulas": [{"formula": "Na4Si2S5", "space_group": "P-1", "share_of_atoms": 0.846, "formation_energy_eV_per_atom": -1.196, "structure_is_by_analogy": true}, {"formula": "NaGdS2", "space_group": "R-3m", "share_of_atoms": 0.154, "formation_energy_eV_per_atom": -2.098, "structure_is_from": "the Materials Project"}], "energy_above_that_mixture_meV_per_atom": -7}, "notes_on_the_results": {"notes": ["The lowest orders that were compared lie within 1 meV per magnetic atom of each other, so in this method the crystal would order only below about 10 K, if at all, unless other pairs of spins couple more strongly.", "Through its 6 S, each Na shares edges with 7 to 9 Na, 0 to 2 Gd and 0 to 2 Si, and corners with 3 to 6 Na (Na–S–Na 168 to 174°), 0 to 1 Gd and 2 to 6 Si. Through its 6 S, Gd shares edges with 9 Na, and corners with 6 Na and 6 Si. Through its 3 S, Si1 shares edges with 3 Na, and corners with 7 Na and 2 Gd. Through its 3 S, Si2 shares edges with 3 Na, and corners with 8 Na and 1 Gd.", "The formation energy is relative to bcc Na, ferromagnetic hcp Gd, diamond Si and orthorhombic S₈.", "The relaxed crystal is itself among the listed phases, one built by analogy with a form of Na₉SmSi₄Se₁₂.", "The magnetic order is undecided, since the lowest states are too close to rank with confidence.", "Whether the band gap is direct is left open, since the calculated cell is nearly 2 copies of a smaller one, whose bands it folds together."]}, "run_times": {"relaxation_and_ground_state": ["The learned potential PET-OMat, first guess at the structure, which DFT may not use (26 atoms): 13 s on 4 vCPUs (AMD EPYC).", "r²SCAN single point, 11 runs (spin-polarised): from 7 s (26 atoms, 18 k-points, light settings) to 42 s (52 atoms, 40 k-points) on 16 vCPUs, summing to 3.3 min.", "r²SCAN single point, 2 runs (26 atoms, spin-polarised, light settings): 46 s (12 k-points) and 48 s (16 k-points) on 4 vCPUs (Intel Xeon).", "r²SCAN relaxation (26 atoms, 24 k-points, spin-polarised, 6 steps): 18 s on 16 vCPUs (AMD EPYC).", "r²SCAN single point with band energies, 2 runs (26 atoms, 80 k-points, spin-polarised): 43 s (bands at 52 k-points) and 93 s (bands at 23 k-points) on 16 vCPUs.", "Together these used 1.7 vCPU-hours."]}}